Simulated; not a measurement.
{"formula": "GaAm3O6", "space_group": "Cmc2_1", "property": "effective masses", "method": {"name": "r²SCAN without spin–orbit coupling or phonons, as the bare bands' conductivity masses, averaged over each edge's carriers at 300 K", "program": "The DFT code and BoltzTraP2 26.3.1"}, "notes": ["A carrier's mass is the harmonic mean over directions.", "The distance to the next band is the least at one k-point, among the states within 0.1 eV of the edge.", "A density-of-states mass is that of one band with both spins which would hold as many carriers.", "The moments are held in their order, which a real crystal may have lost at 300 K. Another order, even of nearly the same energy, can halve or double a heavy mass.", "Values are capped at 50 mₑ. A heavier mass is only rough, and the interpolation's noise can make it far too light.", "In reality an actinide's 5f bands are much changed by spin–orbit coupling and by correlation, which are left out, so the figures for any edge that is made of them are only a rough guide.", "Coordinates of k are in the reciprocal axes of the conventional cell.", "The remaining notes are on the crystal's structure and ground state.", "Nearly all the compounds of Am from which the hull is built are copies of like elements' compounds, so a missing competing phase is likelier than usual.", "A partly filled 5f shell has several states in r²SCAN, and a calculation can end in one that is up to 0.1 eV per atom above the lowest, with another gap and another ranking of the magnetic orders. In our tests against measurement, r²SCAN bound trivalent americium too weakly, by about 0.8 eV for each Am atom, and tetravalent by 0.4. So it can make americium divalent where it really isn't.", "The ground state's moments on americium are the spins alone, without the orbital moments that spin–orbit coupling brings. In trivalent americium, the usual kind, the orbital moment cancels the spin, so americium may really have no moment.", "r²SCAN puts the filled 5f levels of americium too high and the empty ones too low, so the real gap may be much wider than r²SCAN's, as it was by 1.5 to 2 eV in our tests of three dioxides.", "The ground state's two gaps alone don't show whether spin–orbit coupling has inverted the bands.", "With spin–orbit coupling a gap in r²SCAN is usually too narrow, unless the bands are inverted, so it needn't be nearer the real one than the gap without.", "r²SCAN can choose the wrong magnetic order, or give one to a crystal that really has none."], "caution": "Some of these results are doubtful; see the notes after them.", "values": {"electron_mass_mₑ": 25, "electron_masses_by_direction_mₑ": {"along a": 18, "along c": 18, "along b": "over 50"}, "electron_density_of_states_mass_mₑ": 21, "effective_density_of_conduction_states_at_300_K_per_cm3": 2.3e+21, "conduction_bottom_at": "Γ", "distance_to_the_next_conduction_band_of_its_spin_eV": 0.0, "distance_to_the_conduction_bottom_of_the_other_spin_eV": 1.27, "hole_mass_mₑ": 3.5, "hole_masses_by_direction_mₑ": {"along a": 2.2, "along b": 4.0, "along c": 6.4}, "hole_density_of_states_mass_mₑ": 2.1, "effective_density_of_valence_states_at_300_K_per_cm3": 7.5e+19, "valence_top_at": "zone-boundary point k = (0, 1, 0)", "distance_to_the_next_valence_band_of_its_spin_eV": 0.12, "distance_to_the_valence_top_of_the_other_spin_eV": 2.83}, "structure": {"cell": {"a": 9.13, "b": 11.497, "c": 5.555}, "sites": [["Ga", "4a", 0, 0.1911, 0], ["Am", "4a", 0, 0.3938, 0.4239], ["Am", "8b", 0.1927, 0.1058, 0.4622], ["O", "4a", 0, 0.0417, 0.1289], ["O", "4a", 0, 0.2141, 0.6733], ["O", "8b", 0.1525, 0.262, 0.1724], ["O", "8b", 0.1591, 0.4848, 0.6948]], "relaxed_in": "r²SCAN", "starting_structure": "a guess, made by putting other elements into another crystal's structure, with its cell estimated from like compounds, by learned potentials and a fit to DFT's volumes"}, "ground_state": {"method": "r²SCAN", "program": "dft", "energy_above_hull_meV_per_atom": 0, "magnetic_order": "ferromagnetic"}, "notes_on_the_results": {"notes": ["Spin–orbit coupling, which is left out, takes much of r²SCAN's gap, so the real masses may be far from these, and even several times lighter.", "Electrons, whose edge lies at Γ: 17.8 mₑ along a, 18.2 along c and 120 along b, with a harmonic mean of 25.0. Their density-of-states mass, that of one band with both spins which would hold as many carriers as all their valleys do, is 20.5 mₑ. At the edge's own wavevector, the next band of its spin lies 0.09 eV higher. Among the states within 0.1 eV of the edge, that vertical distance falls to zero. The other spin's edge lies about 1.27 eV higher.", "HSE06 puts the conduction bottom at zone-boundary point k = (0, 0, 0.5), so the electrons' masses may differ from these.", "The gap of these bands, 0.28 eV, is well under HSE06's, 2.67, so their edges may be other states than the real ones, or have other shapes."], "on_the_method": {"known_error": "We have no test on magnets or on bands as narrow as its electrons' and holes', whose masses depend strongly on the functional, and whose real carriers often hop as small polarons."}}, "run_times": {"this_property": ["r²SCAN single point with band energies, 5 runs (20 atoms, 128 k-points, spin-polarised): from 3.0 min (bands at 320 k-points) to 6.0 min (bands at 76 k-points) on 16 vCPUs, summing to 20 min.", "BoltzTraP2, band interpolation and Boltzmann transport (20 atoms, 13 bands, 322 irreducible k-points): 7 s on 4 vCPUs (Intel Xeon).", "Together these used 5.4 vCPU-hours."]}}